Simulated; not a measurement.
{"formula": "Fr2SnAs2", "space_group": "Ibam", "property": "Mössbauer parameters", "of": {"nucleus": "119Sn"}, "method": {"name": "r²SCAN+rVV10", "program": "dft", "known_error": "In our tests its isomer shifts missed 27 measured ones by 0.12 mm/s on average, and its splittings were typically a quarter off, and too large for tin(II)."}, "notes": ["The parameters are for atoms at rest. Velocities are for the γ ray of 23.87 keV. The splitting has the sign of eQVzz, for the excited level's tabulated quadrupole moment Q of −132 mb (Stone, IAEA, INDC(NDS)-0833, 2021).", "The isomer shift is against CaSnO₃ or SnO₂, from the density at the nucleus by a straight line that is fitted to the measured shifts of 27 sites. How well it ranks similar crystals hasn't been tested.", "Spin–orbit coupling is left out, which can move the gradients at and beside Sn. In our tests it moved some heavy elements' by next to nothing, and Bi's in Bi₂Se₃ by over half.", "The remaining notes are on the crystal's structure and ground state.", "Nearly all the compounds of Fr from which the hull is built are copies of like elements' compounds, so a missing competing phase is likelier than usual."], "caution": "The crystal's structure or ground state is in some doubt; see the notes after the results.", "values": {"sites": {"Sn": {"isomer_shift_mm_per_s": 1.75, "quadrupole_splitting_mm_per_s": 0.08, "Vzz_1e21_V_per_m2": -0.89, "asymmetry": 0.31, "Vzz_axis": "along c"}}}, "structure": {"cell": {"a": 7.818, "b": 14.959, "c": 6.962}, "sites": [["Fr", "8j", 0.1598, 0.3515, 0], ["Sn", "4a", 0, 0, 0.25], ["As", "8j", 0.1738, 0.0968, 0]], "relaxed_in": "r²SCAN+rVV10", "starting_structure": "a guess, made by putting other elements into another crystal's structure, with its cell estimated from like compounds, by learned potentials and a fit to DFT's volumes"}, "ground_state": {"method": "r²SCAN+rVV10", "program": "dft", "energy_above_hull_meV_per_atom": 0, "magnetic_order": "none"}, "notes_on_the_results": {"notes": ["By Löwdin's projections, Sn's valence shell holds 1.30 s and 2.34 p electrons, of which the p orbital along the axis of Vzz holds 0.72 electrons, and the two across it 0.81 each on average. These counts move charge from anions to cations, so they compare only between sites with like neighbours, and to about 0.03 electron. In our tests an imbalance of under 0.2 electron followed the gradient poorly. In a few test crystals an s electron was worth about +3.6 mm/s of shift, and a p electron −0.4.", "The remaining notes are on the crystal's structure and ground state.", "At its size, the gap in r²SCAN+rVV10 is typically 20 to 40% too narrow, by our tests, and can be under half the real one."]}, "run_times": {"this_property": ["r²SCAN+rVV10 single point with electric field gradients (10 atoms, 96 k-points): 36 s on 4 vCPUs (AMD EPYC).", "r²SCAN+rVV10 single point (10 atoms, 96 k-points): 35 s on 4 vCPUs (AMD EPYC).", "Together these used 4.7 vCPU-minutes."]}}